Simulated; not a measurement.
{"formula": "Ba6NiPd", "space_group": "P-31c", "property": "surface energy and work function", "of": {"face": "(1 0 -1 0)", "termination": "half a plane of Ba4Ni2, with Ba4Pd at 2.21 Å beneath it as cut"}, "method": {"name": "r²SCAN on a slab", "program": "dft", "known_error": "In our r²SCAN tests, work functions were 0.2 eV too low on average and up to 0.7 (37 faces of 16 crystals), and five elements' mean surface energies within 21% of measurement; compounds' are untested."}, "notes": ["The surface stress is rough: in our test on one face of a metal, it went from 0.8 to 1.9 N/m with the mesh and the thickness.", "The cut leaves half of one plane on each side, and a face that ends in a whole plane can have very different values.", "The cut breaks 3.4 Ba–Ni (3.14 Å) and 1.7 Ba–Pd (3.20 Å) bonds per nm², for the two new faces together.", "The slab is bare and stoichiometric. A learned potential (PET-OMat) chose its cut and starting positions, from which r²SCAN relaxed it, with its middle held. A reconstruction may have been missed, and no other thickness was tried.", "The remaining notes are on the crystal's structure and ground state.", "r²SCAN can give a metal moments that are too large, or that the real one lacks, and can choose the wrong order."], "caution": "Some of these results are doubtful; see the notes after them.", "values": {"surface_energy_J_per_m2": 0.42, "work_function_eV": 2.3, "tensile_surface_stress_averaged_over_directions_N_per_m": 0.0, "outer_atoms_move_out_from_slab_middle_A": {"Ba": -0.38, "Ni": -2.22}}, "structure": {"cell": {"a": 7.812, "c": 14.953}, "sites": [["Ba", "12i", 0.0099, 0.3306, 0.1229], ["Ni", "2b", 0, 0, 0], ["Pd", "2c", "1/3", "2/3", 0.25]], "relaxed_in": "r²SCAN", "starting_structure": "a calculated one from the Alexandria database", "slab": {"atoms": 32, "thickness_A": 13.5, "surface_cell": {"a": 7.81, "b": 14.95, "gamma": 90.0}}}, "ground_state": {"method": "r²SCAN", "program": "dft", "energy_above_hull_meV_per_atom": 38, "magnetic_order": "ferromagnetic"}, "notes_on_the_results": {"notes": ["Relaxing moves Ni atoms by up to 2.3 Å, so the values are of a face that has rearranged, and may no longer end as it was cut.", "The slab loses the crystal's weak moments, of up to 0.22 μB, so its energy is counted from the crystal without them. A run can lose moments even where they would lower its energy, so a slab with moments may be lower.", "Another cut of this face gives 0.37 J/m²."]}, "run_times": {"this_property": ["The learned potential PET-OMat, first guess at the structure, which DFT may not use (16 atoms): 10 s on 4 vCPUs (AMD EPYC).", "The learned potential PET-OMat, screening and relaxations of candidate slabs, 3 runs (at most 96 atoms): from 41 s (1 face) to 6.5 min (14 faces) on 16 vCPUs, summing to 8.9 min.", "r²SCAN relaxation in a fixed cell, 11 runs (spin-polarised, cell with vacuum): from 2.1 min (16 atoms, 25 k-points, 4 steps) to 27 min (32 atoms, 15 k-points, 5 steps) on 16 vCPUs, summing to 2.3 h.", "r²SCAN relaxation in a fixed cell (64 atoms, 9 k-points, spin-polarised, cell with vacuum, 18 steps): 19 min on 32 vCPUs (AMD EPYC).", "r²SCAN single point, 19 runs: from 36 s (16 atoms, 245 k-points, spin-polarised) to 42 min (64 atoms, 16 k-points, spin-polarised, cell with vacuum) on 16 vCPUs, summing to 4.3 h.", "Together these used 117 vCPU-hours.", "These runs were for 8 cuts of its faces together."]}}